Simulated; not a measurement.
{"reaction": "Y(SiH3)Cl2 → YCl2 + SiH3", "what": "Loss of SiH3 from dichloro(silyl)yttrium as a radical, in the gas", "ligands": {"SiH3": "silyl"}, "about": "Each species is calculated as one uncharged molecule in vacuum, in its lowest form found, whatever its form in a real solid, liquid or vapour. Molecules are chosen to fill series, and some have never been made.", "series": ["Loss of SiH3 from M(SiH3)Cl2 as a radical, in the gas", "Loss of X from YCl2X as a radical, in the gas", "Loss of SiH3 from Y(SiH3)Z2 as a radical, in the gas"], "method": {"program": "The DFT code, in Gaussian basis sets, with all electrons and scalar relativity (X2C).", "structures": "Shapes, conformers and spins were searched with the learned potential OrbMol-v2. The lowest few of each spin were then relaxed in PBE0-D3(BJ), which also gave the harmonic vibrations. That used x2c-TZVPPall on C and H, and the energies' basis on other atoms.", "energies": "Single points on those structures, each with a search for lower electronic states, in x2c-TZVPPall (quadruple zeta from K on) with added diffuse functions, and with no counterpoise correction. Open shells are unrestricted, and so is a singlet where that lowers it. Each species has the spin that is lowest in ωB97M-V, which is the main method. ωB97M(2) is a double hybrid. Its second-order term can fail badly for a partly filled d shell, above all in the first row.", "CCSD(T)": "On restricted Hartree–Fock orbitals, in x2c-TZVPPall, plus MP2's change on going to x2c-QZVPPall with added diffuse functions. Hf to Hg instead have cc-pwCVTZ-PP and cc-pwCVQZ-PP, with core potentials. The valence is correlated, with any shells just under it, and the rest is frozen. It isn't extrapolated to a complete basis.", "thermal_terms": "An ideal gas at 1 bar, of rigid rotors with PBE0-D3(BJ)'s unscaled harmonic vibrations. The entropy of modes under about 100 cm⁻¹ is damped by Grimme's formula. Only one conformer counts, so entropies and free energies of floppy molecules are rough. All the methods share these terms, and the spin–orbit shift.", "charges_and_bond_orders": "Intrinsic charges and spin populations come from the DFT code's own form of intrinsic atomic orbitals, and bond orders are Wiberg–Mayer indices in similar orbitals.", "spin_orbit_coupling": "Its shift is that of self-consistent two-component PBE0, in a triple-zeta basis with spin–orbit core potentials on heavy atoms. A light degenerate radical has its first-order lowering instead, and a free F, Cl or Br atom has its hydride's shift plus that lowering (an atom's from the DFT code's built-in PBE atom)."}, "check_against_measurements": "This reaction counts as unchecked, as the check had too few cases like it. On 30 measured transition metals' bond enthalpies (nearly all to F, Cl or methyl, and none of them to Zr or Hf), ωB97M-V is off by a mean of 18 kJ/mol (4.8%), and passes the marks that were set beforehand.", "check_of_the_search": "Of 139 random reactions that were searched again, with 2.5 times the effort and other random starts, 0 of 263 species and 2 of 32 saddles came out over 4 kJ/mol lower. The largest fall in a barrier was 41 kJ/mol (13%). The reaction enthalpies moved by a mean of 0.1 kJ/mol (0.04%). That leaves out 1 whose repeat hadn't ended.", "products_less_reactants": {"enthalpy_at_298_K_kJ_per_mol": {"ωB97M-V": 244.1, "PBE0-D3(BJ)": 232.0, "r²SCAN-D4": 222.4, "ωB97M(2)": 230.6, "CCSD(T)": 240.1}, "agreement": "The 5 values agree on its sign. They span 22 kJ/mol, or 9% of ωB97M-V's.", "its_parts_kJ_per_mol": {"ωB97M-V electronic energy": 249.6, "spin–orbit shift": 0.0, "PBE0-D3(BJ) zero-point energy": -5.2, "heating to 298 K": -0.3}, "PBE0-D3(BJ)_entropy_at_298_K_J_per_mol_K": 137, "ωB97M-V_Gibbs_energy_at_1_bar_kJ_per_mol": {"298 K": 203, "500 K": 173, "700 K": 144}, "D3(BJ)_dispersion's_part_of_PBE0's_value_kJ_per_mol": 4.1}, "the_broken_bond_in_PBE0-D3(BJ)": {"ligand": "SiH3", "distances_Å": {"Y–Si": 2.892}, "bond_order": 0.79, "relaxed_force_constant_N_per_m": 87, "ligand's_intrinsic_charge_e": -0.43, "ligand's_Bader_charge_e": -0.61, "electronic_energy_to_part_the_unrelaxed_fragments_kJ_per_mol": 243, "their_relaxation_afterwards_kJ_per_mol": {"the rest": 0, "the ligand": -7}}, "ceilings_on_the_rate": {"method": "A rough ceiling, as no path was searched: the equilibrium constant, times the rate at which the two products would rejoin if every collision of hard spheres 5 Å across did so, and at most kT/h. A barrier to rejoining, a change of spin or the need to line up makes the real rate lower, perhaps by powers of ten. It's the forward rate alone, in the high-pressure limit, so a small molecule at a reactor's pressure can be far slower, and a surface far faster. The rates aren't checked against measurements, and an error of 10 kJ/mol changes one 8-fold at 300 °C. The methods share their entropies, whose error can be tenfold too, and isn't in the spread.", "200 °C": {"log10_of_the_rate_per_s": {"ωB97M-V": -9.7, "PBE0-D3(BJ)": -8.4, "r²SCAN-D4": -7.3, "ωB97M(2)": -8.2, "CCSD(T)": -9.3}, "spread_across_methods_in_powers_of_ten": 2.4, "in_ωB97M-V": {"set_by": "the products' parting", "ΔH_kJ_per_mol": 242, "log10_of_the_prefactor_of_exp(−ΔH/RT)_per_s": 17.0}}, "300 °C": {"log10_of_the_rate_per_s": {"ωB97M-V": -5.0, "PBE0-D3(BJ)": -3.9, "r²SCAN-D4": -3.0, "ωB97M(2)": -3.8, "CCSD(T)": -4.6}, "spread_across_methods_in_powers_of_ten": 2.0, "in_ωB97M-V": {"set_by": "the products' parting", "ΔH_kJ_per_mol": 240, "log10_of_the_prefactor_of_exp(−ΔH/RT)_per_s": 16.9}}, "400 °C": {"log10_of_the_rate_per_s": {"ωB97M-V": -1.7, "PBE0-D3(BJ)": -0.7, "r²SCAN-D4": 0.0, "ωB97M(2)": -0.6, "CCSD(T)": -1.4}, "spread_across_methods_in_powers_of_ten": 1.7, "in_ωB97M-V": {"set_by": "the products' parting", "ΔH_kJ_per_mol": 239, "log10_of_the_prefactor_of_exp(−ΔH/RT)_per_s": 16.8}}}, "species": [{"species": "Y(SiH3)Cl2", "name": "dichloro(silyl)yttrium", "formula": "H3Cl2SiY", "spin": "singlet", "starts_relaxed": {"by the learned potential": 24, "by DFT, until clearly higher": 3}, "in_PBE0-D3(BJ)": {"bonds_to_the_centre": [{"ligand": "SiH3", "count": 1, "distances_Å": {"Y–Si": 2.892}, "bond_order": 0.79, "relaxed_force_constant_N_per_m": 87, "ligand's_intrinsic_charge_e": -0.43}, {"ligand": "Cl", "count": 2, "distances_Å": {"Y–Cl": 2.427}, "bond_order": 0.97, "relaxed_force_constant_N_per_m": 192, "ligand's_intrinsic_charge_e": -0.42}], "angles_degrees": {"Cl–Y–Cl": [125], "Cl–Y–Si": [116, 118]}, "centre's_charge_e": {"intrinsic": 1.28, "Bader": 2.05}, "dipole_moment_D": 1.24, "highest_filled_level_eV": -6.93, "orbital_gap_eV": 4.12, "zero_point_energy_kJ_per_mol": 65.3, "entropy_at_298_K_J_per_mol_K": 389, "strongest_harmonic_infrared_bands_[cm⁻¹,km/mol]": [[393, 117], [839, 260], [934, 74], [2145, 86], [2157, 201]], "atoms_Å": "Y 0.000 0.000 0.000; Si -2.254 0.662 1.687; H -1.828 1.080 3.062; H -3.103 1.787 1.185; H -3.195 -0.481 1.906; Cl 1.105 1.815 -1.173; Cl 0.863 -2.259 0.190"}}, {"species": "YCl2", "name": "yttrium dichloride", "formula": "Cl2Y", "spin": "doublet", "⟨S²⟩_in_ωB97M-V": 0.75, "starts_relaxed": {"by the learned potential": 8, "by DFT, until clearly higher": 3}, "in_PBE0-D3(BJ)": {"bonds_to_the_centre": [{"ligand": "Cl", "count": 2, "distances_Å": {"Y–Cl": 2.416}, "bond_order": 1.0, "relaxed_force_constant_N_per_m": 193, "ligand's_intrinsic_charge_e": -0.42}], "angles_degrees": {"Cl–Y–Cl": [125]}, "centre's_charge_e": {"intrinsic": 0.84, "Bader": 1.48}, "centre's_intrinsic_spin_population": 1.0, "dipole_moment_D": 3.05, "highest_filled_level_eV": -5.04, "orbital_gap_eV": 2.55, "zero_point_energy_kJ_per_mol": 4.7, "entropy_at_298_K_J_per_mol_K": 309, "strongest_harmonic_infrared_bands_[cm⁻¹,km/mol]": [[350, 23], [376, 106]], "atoms_Å": "Y 0.000 0.000 0.000; Cl 2.415 -0.073 0.029; Cl -1.364 0.538 -1.920"}}, {"species": "SiH3", "name": "silyl radical", "formula": "H3Si", "smiles": "[SiH3]", "spin": "doublet", "⟨S²⟩_in_ωB97M-V": 0.751}], "run_times": ["search over shapes, conformers and spins, with the learned potential OrbMol-v2, 3 runs (3 to 7 atoms): 11 to 22 s each on 4 vCPUs (AMD EPYC).", "PBE0-D3(BJ) relaxations and vibrations, in the DFT code, 3 runs (3 to 7 atoms): 9 to 288 s each on 4 vCPUs (AMD EPYC).", "single points in four functionals, with PBE0's charges and bond orders, in the DFT code, 3 runs (3 to 7 atoms): 11 to 140 s each on 4 vCPUs (AMD EPYC).", "PBE0 single points without and with spin–orbit coupling, in the DFT code, 3 runs (3 to 7 atoms): 4 to 21 s each on 4 vCPUs (AMD EPYC).", "CCSD(T) in a triple-zeta basis, and MP2 in a quadruple-zeta one, in the DFT code, 2 runs (3 to 7 atoms): 34 to 43 s each on 8 vCPUs (AMD EPYC).", "CCSD(T) in a triple-zeta basis, and MP2 in a quadruple-zeta one, in the DFT code (4 atoms): 4 s on 4 vCPUs (AMD EPYC).", "PBE0-D3(BJ) single points of the two unrelaxed fragments, in the DFT code (3 atoms): 9 s on 4 vCPUs (AMD EPYC)."]}